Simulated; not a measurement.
{"formula": "Rh6Sn3B2Bi2", "space_group": "P-62m", "property": "electric field gradients and quadrupole couplings", "method": {"name": "r²SCAN", "program": "dft", "known_error": "In our tests on 74 crystals, 83 quadrupole couplings of various elements lay typically 10% from the measured ones, and within 25% four times in five, though small ones can be far off."}, "notes": ["The gradients are for atoms at rest. Vzz is the tensor's principal value of largest size. A coupling is the size of eQVzz/h, for the isotope's tabulated quadrupole moment Q (Stone, IAEA, INDC(NDS)-0833, 2021, and for Bi arXiv:2503.19488). A site's number counts its element's sites in the structure's order. The gradients are calculated with harder PAW data than usual, which can change the gradients at elements other than Bi by about a tenth.", "Spin–orbit coupling is left out, which can move the gradients at and beside Sn and Bi. In our tests it moved some heavy elements' by next to nothing, and Bi's in Bi₂Se₃ by over half."], "caution": "Some of these results are doubtful; see the notes after them.", "structure": {"cell": {"a": 6.695, "c": 5.643}, "sites": [["Rh", "6i", 0.2469, 0, 0.2507], ["Sn", "3f", 0.5985, 0, 0], ["B", "1a", 0, 0, 0], ["B", "1b", 0, 0, 0.5], ["Bi", "2d", "1/3", "2/3", 0.5]], "relaxed_in": "r²SCAN", "starting_structure": "a calculated one, made by putting other elements into a structure from the Materials Project or the Crystallography Open Database and relaxing it with the learned potential PET-OMat"}, "values": {"sites": {"Rh": {"Vzz_1e21_V_per_m2": -2.63, "asymmetry": 0.7}, "Sn": {"Vzz_1e21_V_per_m2": -16.6, "asymmetry": 0.93}, "B1": {"Vzz_1e21_V_per_m2": -0.56, "asymmetry": 0.0, "isotope": "11B", "quadrupole_coupling_size_MHz": 0.547, "highest_NQR_line_MHz": 0.274}, "B2": {"Vzz_1e21_V_per_m2": -0.26, "asymmetry": 0.0, "isotope": "11B", "quadrupole_coupling_size_MHz": 0.252, "highest_NQR_line_MHz": 0.126}, "Bi": {"Vzz_1e21_V_per_m2": 37.7, "asymmetry": 0.0, "Vzz_axis": "along c", "isotope": "209Bi", "quadrupole_coupling_size_MHz": 384, "highest_NQR_line_MHz": 64.0}}}, "ground_state": {"method": "r²SCAN", "program": "dft", "energy_above_hull_meV_per_atom": 34, "magnetic_order": "none"}, "notes_on_the_results": {"notes": ["By Löwdin's projections, Bi's p orbital along the axis of Vzz holds 0.91 electrons, and the two across it 1.06 each on average. These counts move charge from anions to cations, so they compare only between sites with like neighbours, and to about 0.03 electron. In our tests an imbalance of under 0.2 electron followed the gradient poorly.", "At Rh, Sn, B1 and B2, a coarser mesh of k-points may change the gradient by up to a quarter, or by 0.04 × 10²¹ V/m² where it is small.", "Where the asymmetry is near 1, Vzz's sign and axis say little."]}, "run_times": {"this_property": ["r²SCAN single point with electric field gradients (13 atoms, 1,100 k-points, 800 eV cutoff): 42 s on 16 vCPUs (AMD EPYC).", "r²SCAN single point with electric field gradients (13 atoms, 576 k-points, 800 eV cutoff): 67 s on 4 vCPUs (AMD EPYC).", "r²SCAN single point (13 atoms, 576 k-points): 53 s on 4 vCPUs (AMD EPYC).", "Together these used 19 vCPU-minutes."]}}